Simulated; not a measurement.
{"material": "amorphous Zn₀.₆Sc₀.₄O₁.₂ on GaN", "family": "amorphous insulators on GaN and silicon carbide", "design": {"channel": "GaN", "host": "Zn", "guest": "Sc", "share": 0.4, "nitrogen": 0}, "what": "one periodic stack of amorphous Zn₀.₆Sc₀.₄O₁.₂ and GaN(0001), with two interfaces", "formula": "Ga120Sc24Zn36H18N120O81", "method": "Quenched from the melt with the learned potential PET-MAD, and partly relaxed in r²SCAN with the channel's inner planes held. The barriers use this stack's line-up, HSE06 edges for the channel, and dielectric-dependent PBE0 edges for the vibrating glass. The channel is two mirrored halves, whose backs are capped with hydrogen and face each other across a gap.", "check_against_measurements": {"summary": "Barriers for holes were compared with 18 photoemission values from three groups, mostly of simple oxides on GaN. A change of insulator within one group's values was 0.63 eV off, against 1.03 eV for predicting no change, but among the metal oxides alone it was hardly better than predicting no change. Barriers for electrons failed the same check (1.6 eV off, no better than no change), and oxynitrides, the interface's own dipole and the other properties are unchecked.", "properties": {"barrier for holes": {"bar": "missed, with an error in a change of 0.63 eV, where 0.5 was allowed and predicting no change gives 1.03", "least_change_taken_as_resolved": "0.65 eV"}}, "failed": {"barrier for electrons": "an error in a change of 1.63 eV, against a bar of 0.50 and 1.60 for predicting no change"}}, "known_limit": "Against 12 measured cases on GaN and SiC, ten of this method's conduction edges were within about 0.8 eV, as often high as low. MgO's was about 3 eV too low, and that of an oxide of Al and Ti 1.5 eV too high. So a change in the barrier for electrons between insulators was no better than predicting none.", "caveats": ["By our own rule, a cell is partly crystallised if its cations' strongest Bragg peak is over half a perfect crystal's. Glassy ones have 0.15 to 0.4 of it, and some lie between.", "The hybrid's gaps of these glasses can miss those of real films by about 2 eV either way. Silica's is 9.9 eV against a measured 8.9 (Afanas'ev and Stesmans, 2000), and MgO's barriers on GaN are 2.3 eV for holes and 0.1 for electrons, against a measured 1.2 and 2.8 (Supardan and colleagues, 2019)."], "against_photoemission": "This very pair wasn't compared. In the check's ZnO on GaN, the barrier for holes is 0.71 eV below one group's measured value. This design may miss by another amount.", "quench_ps": 14.1, "partly_crystallised": false, "strongest_bragg_peak_of_the_cations": 0.318, "barriers_ev": {"electrons": 0.445, "holes": 0.779}, "r2scan_gap_at_one_k_point_ev": 2.283, "largest_force_left_ev_angstrom": 0.135, "structure_from_learned_potential": {"lattice_angstrom": [[9.567, 5.524, 0.0], [-9.567, 5.524, 0.0], [0.0, 0.0, 46.407]], "sites_fractional": [["Ga", 0.0022, 0.5071, 0.6044], ["Ga", 0.1674, 0.8383, 0.6057], ["Ga", 0.0018, 0.0065, 0.6052], ["Ga", 0.1673, 0.3371, 0.6028], ["Ga", 0.3331, 0.6688, 0.6053], ["Ga", 0.3337, 0.1707, 0.6052], ["Ga", 0.5039, 0.5048, 0.6044], ["Ga", 0.6662, 0.8388, 0.6033], ["Ga", 0.4991, 0.0026, 0.6042], ["Ga", 0.6693, 0.3398, 0.6045], ["Ga", 0.8346, 0.6714, 0.6048], ["Ga", 0.8345, 0.1714, 0.6025], ["N", 0.169, 0.6727, 0.5912], ["N", 0.3339, 0.0044, 0.5911], ["N", 0.1675, 0.1698, 0.5907], ["N", 0.336, 0.5034, 0.5907], ["N", 0.4983, 0.8362, 0.5905], ["N", 0.5009, 0.3366, 0.591], ["N", 0.6686, 0.6717, 0.5907], ["N", 0.8354, 0.0045, 0.5905], ["N", 0.6662, 0.1704, 0.5907], ["N", 0.8348, 0.5056, 0.5906], ["N", 0.0002, 0.8386, 0.5912], ["N", 0.0011, 0.339, 0.59], ["Ga", 0.1673, 0.6678, 0.549], ["Ga", 0.3331, 0.0004, 0.549], ["Ga", 0.1668, 0.1665, 0.5487], ["Ga", 0.3341, 0.5009, 0.5487], ["Ga", 0.4994, 0.8335, 0.5486], ["Ga", 0.4999, 0.3335, 0.5489], ["Ga", 0.6671, 0.6671, 0.5487], ["Ga", 0.8341, 0.0003, 0.5484], ["Ga", 0.6661, 0.167, 0.5486], ["Ga", 0.8336, 0.5008, 0.5487], ["Ga", 0.0002, 0.834, 0.5491], ["Ga", 0.0003, 0.3344, 0.5482], ["N", 0.0, 0.5, 0.5348], ["N", 0.1667, 0.8333, 0.5348], ["N", 0.0, 0.0, 0.5348], ["N", 0.1667, 0.3333, 0.5348], ["N", 0.3333, 0.6667, 0.5348], ["N", 0.3333, 0.1667, 0.5348], ["N", 0.5, 0.5, 0.5348], ["N", 0.6667, 0.8333, 0.5348], ["N", 0.5, 0.0, 0.5348], ["N", 0.6667, 0.3333, 0.5348], ["N", 0.8333, 0.6667, 0.5348], ["N", 0.8333, 0.1667, 0.5348], ["Ga", 0.0, 0.5, 0.4927], ["Ga", 0.1667, 0.8333, 0.4927], ["Ga", 0.0, 0.0, 0.4927], ["Ga", 0.1667, 0.3333, 0.4927], ["Ga", 0.3333, 0.6667, 0.4927], ["Ga", 0.3333, 0.1667, 0.4927], ["Ga", 0.5, 0.5, 0.4927], ["Ga", 0.6667, 0.8333, 0.4927], ["Ga", 0.5, 0.0, 0.4927], ["Ga", 0.6667, 0.3333, 0.4927], ["Ga", 0.8333, 0.6667, 0.4927], ["Ga", 0.8333, 0.1667, 0.4927], ["N", 0.1667, 0.6667, 0.4789], ["N", 0.3333, 1.0, 0.4789], ["N", 0.1667, 0.1667, 0.4789], ["N", 0.3333, 0.5, 0.4789], ["N", 0.5, 0.8333, 0.4789], ["N", 0.5, 0.3333, 0.4789], ["N", 0.6667, 0.6667, 0.4789], ["N", 0.8333, 1.0, 0.4789], ["N", 0.6667, 0.1667, 0.4789], ["N", 0.8333, 0.5, 0.4789], ["N", 0.0, 0.8333, 0.4789], ["N", 1.0, 0.3333, 0.4789], ["Ga", 0.1667, 0.6667, 0.4367], ["Ga", 0.3333, 1.0, 0.4367], ["Ga", 0.1667, 0.1667, 0.4367], ["Ga", 0.3333, 0.5, 0.4367], ["Ga", 0.5, 0.8333, 0.4367], ["Ga", 0.5, 0.3333, 0.4367], ["Ga", 0.6667, 0.6667, 0.4367], ["Ga", 0.8333, 1.0, 0.4367], ["Ga", 0.6667, 0.1667, 0.4367], ["Ga", 0.8333, 0.5, 0.4367], ["Ga", 0.0, 0.8333, 0.4367], ["Ga", 1.0, 0.3333, 0.4367], ["N", 0.0, 0.5, 0.4229], ["N", 0.1667, 0.8333, 0.4229], ["N", 0.0, 0.0, 0.4229], ["N", 0.1667, 0.3333, 0.4229], ["N", 0.3333, 0.6667, 0.4229], ["N", 0.3333, 0.1667, 0.4229], ["N", 0.5, 0.5, 0.4229], ["N", 0.6667, 0.8333, 0.4229], ["N", 0.5, 0.0, 0.4229], ["N", 0.6667, 0.3333, 0.4229], ["N", 0.8333, 0.6667, 0.4229], ["N", 0.8333, 0.1667, 0.4229], ["Ga", 0.0, 0.5, 0.3807], ["Ga", 0.1667, 0.8333, 0.3807], ["Ga", 0.0, 0.0, 0.3807], ["Ga", 0.1667, 0.3333, 0.3807], ["Ga", 0.3333, 0.6667, 0.3807], ["Ga", 0.3333, 0.1667, 0.3807], ["Ga", 0.5, 0.5, 0.3807], ["Ga", 0.6667, 0.8333, 0.3807], ["Ga", 0.5, 0.0, 0.3807], ["Ga", 0.6667, 0.3333, 0.3807], ["Ga", 0.8333, 0.6667, 0.3807], ["Ga", 0.8333, 0.1667, 0.3807], ["N", 0.1667, 0.6667, 0.3669], ["N", 0.3333, 1.0, 0.3669], ["N", 0.1667, 0.1667, 0.3669], ["N", 0.3333, 0.5, 0.3669], ["N", 0.5, 0.8333, 0.3669], ["N", 0.5, 0.3333, 0.3669], ["N", 0.6667, 0.6667, 0.3669], ["N", 0.8333, 1.0, 0.3669], ["N", 0.6667, 0.1667, 0.3669], ["N", 0.8333, 0.5, 0.3669], ["N", 0.0, 0.8333, 0.3669], ["N", 1.0, 0.3333, 0.3669], ["H", 0.3333, 1.0, 0.345], ["H", 0.1667, 0.1667, 0.345], ["H", 0.3333, 0.5, 0.345], ["H", 0.5, 0.8333, 0.345], ["H", 0.6667, 0.6667, 0.345], ["H", 0.6667, 0.1667, 0.345], ["H", 0.8333, 0.5, 0.345], ["H", 0.0, 0.8333, 0.345], ["H", 1.0, 0.3333, 0.345], ["Ga", 0.0019, 0.4989, 0.0002], ["Ga", 0.1698, 0.8327, 0.0006], ["Ga", 0.0017, 0.0009, 0.0007], ["Ga", 0.1688, 0.3321, 0.0008], ["Ga", 0.3347, 0.6633, 0.0001], ["Ga", 0.3356, 0.1654, 0.9992], ["Ga", 0.5022, 0.4998, 0.9991], ["Ga", 0.6684, 0.8317, 0.0008], ["Ga", 0.5002, 0.9956, 0.9999], ["Ga", 0.667, 0.333, 0.9992], ["Ga", 0.8357, 0.6668, 0.9995], ["Ga", 0.8337, 0.1668, 0.0001], ["N", 0.1684, 0.665, 0.0139], ["N", 0.3357, 0.9992, 0.0139], ["N", 0.1692, 0.1658, 0.014], ["N", 0.3356, 0.4985, 0.0139], ["N", 0.5007, 0.8301, 0.014], ["N", 0.5013, 0.3332, 0.0133], ["N", 0.6694, 0.6656, 0.0137], ["N", 0.8339, 0.0005, 0.014], ["N", 0.6662, 0.1655, 0.0133], ["N", 0.8348, 0.4997, 0.0133], ["N", 0.0016, 0.8328, 0.0136], ["N", 0.0007, 0.332, 0.0139], ["Ga", 0.167, 0.6664, 0.0559], ["Ga", 0.3339, 0.0003, 0.0558], ["Ga", 0.1674, 0.1666, 0.0559], ["Ga", 0.3341, 0.5, 0.0559], ["Ga", 0.5, 0.833, 0.0559], ["Ga", 0.5002, 0.3334, 0.0555], ["Ga", 0.667, 0.6662, 0.0558], ["Ga", 0.8335, 0.0002, 0.056], ["Ga", 0.6666, 0.1667, 0.0556], ["Ga", 0.8334, 0.5, 0.0556], ["Ga", 0.0001, 0.833, 0.0558], ["Ga", 0.0001, 0.3332, 0.0559], ["N", 0.0, 0.5, 0.0698], ["N", 0.1667, 0.8333, 0.0698], ["N", 0.0, 0.0, 0.0698], ["N", 0.1667, 0.3333, 0.0698], ["N", 0.3333, 0.6667, 0.0698], ["N", 0.3333, 0.1667, 0.0698], ["N", 0.5, 0.5, 0.0698], ["N", 0.6667, 0.8333, 0.0698], ["N", 0.5, 0.0, 0.0698], ["N", 0.6667, 0.3333, 0.0698], ["N", 0.8333, 0.6667, 0.0698], ["N", 0.8333, 0.1667, 0.0698], ["Ga", 0.0, 0.5, 0.1119], ["Ga", 0.1667, 0.8333, 0.1119], ["Ga", 0.0, 0.0, 0.1119], ["Ga", 0.1667, 0.3333, 0.1119], ["Ga", 0.3333, 0.6667, 0.1119], ["Ga", 0.3333, 0.1667, 0.1119], ["Ga", 0.5, 0.5, 0.1119], ["Ga", 0.6667, 0.8333, 0.1119], ["Ga", 0.5, 0.0, 0.1119], ["Ga", 0.6667, 0.3333, 0.1119], ["Ga", 0.8333, 0.6667, 0.1119], ["Ga", 0.8333, 0.1667, 0.1119], ["N", 0.1667, 0.6667, 0.1257], ["N", 0.3333, 1.0, 0.1257], ["N", 0.1667, 0.1667, 0.1257], ["N", 0.3333, 0.5, 0.1257], ["N", 0.5, 0.8333, 0.1257], ["N", 0.5, 0.3333, 0.1257], ["N", 0.6667, 0.6667, 0.1257], ["N", 0.8333, 1.0, 0.1257], ["N", 0.6667, 0.1667, 0.1257], ["N", 0.8333, 0.5, 0.1257], ["N", 0.0, 0.8333, 0.1257], ["N", 1.0, 0.3333, 0.1257], ["Ga", 0.1667, 0.6667, 0.1679], ["Ga", 0.3333, 1.0, 0.1679], ["Ga", 0.1667, 0.1667, 0.1679], ["Ga", 0.3333, 0.5, 0.1679], ["Ga", 0.5, 0.8333, 0.1679], ["Ga", 0.5, 0.3333, 0.1679], ["Ga", 0.6667, 0.6667, 0.1679], ["Ga", 0.8333, 1.0, 0.1679], ["Ga", 0.6667, 0.1667, 0.1679], ["Ga", 0.8333, 0.5, 0.1679], ["Ga", 0.0, 0.8333, 0.1679], ["Ga", 1.0, 0.3333, 0.1679], ["N", 0.0, 0.5, 0.1817], ["N", 0.1667, 0.8333, 0.1817], ["N", 0.0, 0.0, 0.1817], ["N", 0.1667, 0.3333, 0.1817], ["N", 0.3333, 0.6667, 0.1817], ["N", 0.3333, 0.1667, 0.1817], ["N", 0.5, 0.5, 0.1817], ["N", 0.6667, 0.8333, 0.1817], ["N", 0.5, 0.0, 0.1817], ["N", 0.6667, 0.3333, 0.1817], ["N", 0.8333, 0.6667, 0.1817], ["N", 0.8333, 0.1667, 0.1817], ["Ga", 0.0, 0.5, 0.2239], ["Ga", 0.1667, 0.8333, 0.2239], ["Ga", 0.0, 0.0, 0.2239], ["Ga", 0.1667, 0.3333, 0.2239], ["Ga", 0.3333, 0.6667, 0.2239], ["Ga", 0.3333, 0.1667, 0.2239], ["Ga", 0.5, 0.5, 0.2239], ["Ga", 0.6667, 0.8333, 0.2239], ["Ga", 0.5, 0.0, 0.2239], ["Ga", 0.6667, 0.3333, 0.2239], ["Ga", 0.8333, 0.6667, 0.2239], ["Ga", 0.8333, 0.1667, 0.2239], ["N", 0.1667, 0.6667, 0.2377], ["N", 0.3333, 1.0, 0.2377], ["N", 0.1667, 0.1667, 0.2377], ["N", 0.3333, 0.5, 0.2377], ["N", 0.5, 0.8333, 0.2377], ["N", 0.5, 0.3333, 0.2377], ["N", 0.6667, 0.6667, 0.2377], ["N", 0.8333, 1.0, 0.2377], ["N", 0.6667, 0.1667, 0.2377], ["N", 0.8333, 0.5, 0.2377], ["N", 0.0, 0.8333, 0.2377], ["N", 1.0, 0.3333, 0.2377], ["H", 0.3333, 1.0, 0.2596], ["H", 0.1667, 0.1667, 0.2596], ["H", 0.3333, 0.5, 0.2596], ["H", 0.5, 0.8333, 0.2596], ["H", 0.6667, 0.6667, 0.2596], ["H", 0.6667, 0.1667, 0.2596], ["H", 0.8333, 0.5, 0.2596], ["H", 0.0, 0.8333, 0.2596], ["H", 1.0, 0.3333, 0.2596], ["Zn", 0.8516, 0.821, 0.8333], ["O", 0.5347, 0.0047, 0.797], ["O", 0.0067, 0.4978, 0.9599], ["O", 0.0238, 0.2413, 0.6969], ["Zn", 0.8097, 0.6794, 0.7176], ["Zn", 0.4907, 0.0466, 0.7201], ["O", 0.8536, 0.9836, 0.8587], ["O", 0.6673, 0.1796, 0.8571], ["Sc", 0.6648, 0.1725, 0.6662], ["O", 0.841, 0.6693, 0.9586], ["Sc", 0.1521, 0.8114, 0.7203], ["O", 0.0122, 0.6434, 0.9097], ["Sc", 0.6649, 0.6612, 0.9338], ["O", 0.0466, 0.8523, 0.8536], ["O", 0.0005, 0.4973, 0.8039], ["O", 0.8202, 0.846, 0.9102], ["Zn", 0.3154, 0.3244, 0.8739], ["O", 0.733, 0.7364, 0.7488], ["O", 0.0025, 0.0216, 0.646], ["O", 0.6834, 0.0094, 0.9061], ["Sc", 0.709, 0.8806, 0.7222], ["Zn", 0.1809, 0.1701, 0.939], ["Sc", 0.5229, 0.1567, 0.7792], ["Zn", 0.653, 0.1592, 0.9412], ["Zn", 0.9019, 0.8311, 0.774], ["O", 0.1938, 0.2193, 0.754], ["Zn", 0.3423, 0.6562, 0.8822], ["O", 0.83, 0.3421, 0.6914], ["O", 0.675, 0.3358, 0.9593], ["O", 0.0748, 0.8814, 0.7527], ["O", 0.5105, 0.5129, 0.9595], ["O", 0.5003, 0.9824, 0.9599], ["O", 0.3354, 0.1376, 0.8023], ["O", 0.1451, 0.3082, 0.8063], ["O", 0.6646, 0.8489, 0.643], ["Zn", 0.8591, 0.5239, 0.6654], ["O", 0.5172, 0.6947, 0.9105], ["O", 0.4899, 0.8336, 0.8606], ["Sc", 0.6659, 0.8347, 0.8788], ["O", 0.0286, 0.3552, 0.749], ["Zn", 0.189, 0.3467, 0.7246], ["O", 0.1919, 0.6766, 0.7408], ["O", 0.1617, 0.8603, 0.6446], ["O", 0.862, 0.6825, 0.8044], ["O", 0.5897, 0.7979, 0.8068], ["Zn", 0.2203, 0.0326, 0.8388], ["Sc", 0.0107, 0.4932, 0.8808], ["O", 0.3338, 0.6577, 0.9598], ["O", 0.9718, 0.6915, 0.6981], ["Zn", 0.4872, 0.8302, 0.6631], ["Zn", 0.7043, 0.5131, 0.8712], ["Zn", 0.5006, 0.8198, 0.9411], ["O", 0.8661, 0.3477, 0.9113], ["O", 0.6601, 0.2078, 0.7428], ["O", 0.8337, 0.1691, 0.9594], ["O", 0.6856, 0.6801, 0.8559], ["O", 0.8642, 0.5049, 0.8536], ["Zn", 0.0118, 0.1911, 0.7726], ["O", 0.3337, 0.3279, 0.9149], ["Zn", 0.3285, 0.0087, 0.6659], ["Zn", 0.669, 0.691, 0.6628], ["O", 0.5171, 0.5108, 0.6449], ["Sc", 0.0117, 0.002, 0.8863], ["O", 0.9995, 0.5035, 0.6439], ["O", 0.1396, 0.9678, 0.9125], ["O", 0.3599, 0.5383, 0.7409], ["Zn", 0.8253, 0.0042, 0.6641], ["O", 0.1507, 0.1502, 0.8571], ["Zn", 0.3392, 0.4864, 0.9377], ["Sc", 0.0159, 0.3296, 0.9357], ["Sc", 0.8227, 0.3238, 0.8266], ["O", 0.3158, 0.6224, 0.7975], ["Sc", 0.7119, 0.984, 0.7881], ["O", 0.36, 0.8707, 0.6993], ["O", 0.8233, 0.8429, 0.6907], ["O", 0.4991, 0.4841, 0.7962], ["Sc", 0.0309, 0.6728, 0.8267], ["Zn", 0.4852, 0.5183, 0.7134], ["O", 0.5153, 0.187, 0.6899], ["Zn", 0.2297, 0.9452, 0.7814], ["Zn", 0.5185, 0.2186, 0.843], ["O", 0.8293, 0.0507, 0.749], ["O", 0.3427, 0.6614, 0.6448], ["O", 0.9095, 0.9733, 0.8011], ["O", 0.1657, 0.6334, 0.8548], ["Zn", 0.69, 0.5109, 0.8017], ["O", 0.3333, 0.5014, 0.8574], ["O", 0.1703, 0.9923, 0.6954], ["Zn", 0.151, 0.8238, 0.887], ["Sc", 0.9947, 0.3403, 0.6637], ["Sc", 0.9856, 0.1541, 0.8324], ["O", 0.7094, 0.0443, 0.6952], ["O", 0.5275, 0.7144, 0.6952], ["Zn", 0.1764, 0.1906, 0.6667], ["Sc", 0.8561, 0.2179, 0.7242], ["Sc", 0.1779, 0.6694, 0.9366], ["O", 0.3753, 0.0207, 0.8537], ["O", 0.8353, 0.1769, 0.6429], ["Sc", 0.0025, 0.8528, 0.6681], ["O", 0.3179, 0.8292, 0.9077], ["O", 0.1716, 0.8278, 0.9606], ["Sc", 0.8306, 0.0002, 0.9375], ["Sc", 0.4956, 0.6515, 0.7774], ["O", 0.9976, 0.0017, 0.9609], ["O", 0.335, 0.159, 0.9596], ["Zn", 0.337, 0.0004, 0.9383], ["O", 0.6737, 0.8318, 0.9606], ["Zn", 0.2042, 0.0805, 0.7331], ["O", 0.6538, 0.3225, 0.8049], ["O", 0.4994, 0.0033, 0.6448], ["Zn", 0.3404, 0.4997, 0.66], ["O", 0.1689, 0.3321, 0.9609], ["O", 0.5417, 0.8332, 0.7494], ["O", 0.3605, 0.0464, 0.7486], ["O", 0.1677, 0.5039, 0.9114], ["O", 0.3323, 0.1789, 0.6453], ["Zn", 0.307, 0.295, 0.7917], ["Sc", 0.4082, 0.825, 0.8198], ["O", 0.1612, 0.3411, 0.6428], ["Zn", 0.191, 0.4822, 0.83], ["O", 0.6746, 0.3457, 0.6445], ["Sc", 0.1349, 0.533, 0.7722], ["Zn", 0.6661, 0.3429, 0.7157], ["O", 0.2145, 0.8078, 0.807], ["Sc", 0.3837, 0.7248, 0.7234], ["Zn", 0.0108, 0.8422, 0.9432], ["O", 0.9986, 0.1509, 0.9134], ["O", 0.9675, 0.309, 0.8561], ["Zn", 0.5014, 0.3377, 0.6644], ["Zn", 0.808, 0.1853, 0.884], ["Zn", 0.5057, 0.5439, 0.8383], ["Sc", 0.8359, 0.4953, 0.935], ["O", 0.5087, 0.3765, 0.8565], ["O", 0.325, 0.3679, 0.6909], ["O", 0.646, 0.4975, 0.7041], ["O", 0.6797, 0.5036, 0.9128], ["O", 0.5043, 0.1451, 0.914], ["O", 0.845, 0.1748, 0.8051], ["Sc", 0.5, 0.0111, 0.8828], ["O", 0.8364, 0.6764, 0.6453], ["Zn", 0.4969, 0.3145, 0.93]]}, "structure_after_r2scan": {"lattice_angstrom": [[9.567, 5.524, 0.0], [-9.567, 5.524, 0.0], [0.0, 0.0, 46.407]], "sites_fractional": [["Ga", 0.0002, 0.5043, 0.6047], ["Ga", 0.1647, 0.8354, 0.6054], ["Ga", 0.9994, 0.0035, 0.6054], ["Ga", 0.1648, 0.3354, 0.603], ["Ga", 0.3316, 0.667, 0.6056], ["Ga", 0.3314, 0.1688, 0.6057], ["Ga", 0.5016, 0.5022, 0.6049], ["Ga", 0.6638, 0.8368, 0.6041], ["Ga", 0.4959, 0.9993, 0.6045], ["Ga", 0.6675, 0.3371, 0.6049], ["Ga", 0.8322, 0.6687, 0.6047], ["Ga", 0.8319, 0.1685, 0.6027], ["N", 0.167, 0.6698, 0.5913], ["N", 0.3317, 0.0029, 0.5912], ["N", 0.1656, 0.168, 0.591], ["N", 0.3343, 0.5014, 0.591], ["N", 0.4965, 0.8342, 0.5906], ["N", 0.4993, 0.3346, 0.5914], ["N", 0.6658, 0.6696, 0.591], ["N", 0.8332, 0.002, 0.5907], ["N", 0.6637, 0.1677, 0.591], ["N", 0.8328, 0.5029, 0.5908], ["N", 0.9979, 0.8363, 0.5911], ["N", 0.9984, 0.3363, 0.5901], ["Ga", 0.1671, 0.6674, 0.5491], ["Ga", 0.333, 0.0004, 0.5491], ["Ga", 0.1666, 0.1664, 0.5488], ["Ga", 0.334, 0.5007, 0.5489], ["Ga", 0.4992, 0.8333, 0.5488], ["Ga", 0.4997, 0.3333, 0.5491], ["Ga", 0.6667, 0.6669, 0.5489], ["Ga", 0.8337, 0.9999, 0.5486], ["Ga", 0.6657, 0.1667, 0.5488], ["Ga", 0.8334, 0.5004, 0.5488], ["Ga", 0.9998, 0.8338, 0.5491], ["Ga", 0.9999, 0.3341, 0.5483], ["N", 0.0, 0.5, 0.5348], ["N", 0.1667, 0.8333, 0.5348], ["N", 0.0, 0.0, 0.5348], ["N", 0.1667, 0.3333, 0.5348], ["N", 0.3333, 0.6667, 0.5348], ["N", 0.3333, 0.1667, 0.5348], ["N", 0.5, 0.5, 0.5348], ["N", 0.6667, 0.8333, 0.5348], ["N", 0.5, 0.0, 0.5348], ["N", 0.6667, 0.3333, 0.5348], ["N", 0.8333, 0.6667, 0.5348], ["N", 0.8333, 0.1667, 0.5348], ["Ga", 0.0, 0.5, 0.4927], ["Ga", 0.1667, 0.8333, 0.4927], ["Ga", 0.0, 0.0, 0.4927], ["Ga", 0.1667, 0.3333, 0.4927], ["Ga", 0.3333, 0.6667, 0.4927], ["Ga", 0.3333, 0.1667, 0.4927], ["Ga", 0.5, 0.5, 0.4927], ["Ga", 0.6667, 0.8333, 0.4927], ["Ga", 0.5, 0.0, 0.4927], ["Ga", 0.6667, 0.3333, 0.4927], ["Ga", 0.8333, 0.6667, 0.4927], ["Ga", 0.8333, 0.1667, 0.4927], ["N", 0.1667, 0.6667, 0.4789], ["N", 0.3333, 1.0, 0.4789], ["N", 0.1667, 0.1667, 0.4789], ["N", 0.3333, 0.5, 0.4789], ["N", 0.5, 0.8333, 0.4789], ["N", 0.5, 0.3333, 0.4789], ["N", 0.6667, 0.6667, 0.4789], ["N", 0.8333, 1.0, 0.4789], ["N", 0.6667, 0.1667, 0.4789], ["N", 0.8333, 0.5, 0.4789], ["N", 0.0, 0.8333, 0.4789], ["N", 1.0, 0.3333, 0.4789], ["Ga", 0.1667, 0.6667, 0.4367], ["Ga", 0.3333, 1.0, 0.4367], ["Ga", 0.1667, 0.1667, 0.4367], ["Ga", 0.3333, 0.5, 0.4367], ["Ga", 0.5, 0.8333, 0.4367], ["Ga", 0.5, 0.3333, 0.4367], ["Ga", 0.6667, 0.6667, 0.4367], ["Ga", 0.8333, 1.0, 0.4367], ["Ga", 0.6667, 0.1667, 0.4367], ["Ga", 0.8333, 0.5, 0.4367], ["Ga", 0.0, 0.8333, 0.4367], ["Ga", 1.0, 0.3333, 0.4367], ["N", 0.0, 0.5, 0.4229], ["N", 0.1667, 0.8333, 0.4229], ["N", 0.0, 0.0, 0.4229], ["N", 0.1667, 0.3333, 0.4229], ["N", 0.3333, 0.6667, 0.4229], ["N", 0.3333, 0.1667, 0.4229], ["N", 0.5, 0.5, 0.4229], ["N", 0.6667, 0.8333, 0.4229], ["N", 0.5, 0.0, 0.4229], ["N", 0.6667, 0.3333, 0.4229], ["N", 0.8333, 0.6667, 0.4229], ["N", 0.8333, 0.1667, 0.4229], ["Ga", 0.0, 0.5, 0.3807], ["Ga", 0.1667, 0.8333, 0.3807], ["Ga", 0.0, 0.0, 0.3807], ["Ga", 0.1667, 0.3333, 0.3807], ["Ga", 0.3333, 0.6667, 0.3807], ["Ga", 0.3333, 0.1667, 0.3807], ["Ga", 0.5, 0.5, 0.3807], ["Ga", 0.6667, 0.8333, 0.3807], ["Ga", 0.5, 0.0, 0.3807], ["Ga", 0.6667, 0.3333, 0.3807], ["Ga", 0.8333, 0.6667, 0.3807], ["Ga", 0.8333, 0.1667, 0.3807], ["N", 0.1667, 0.6667, 0.3669], ["N", 0.3333, 1.0, 0.3669], ["N", 0.1667, 0.1667, 0.3669], ["N", 0.3333, 0.5, 0.3669], ["N", 0.5, 0.8333, 0.3669], ["N", 0.5, 0.3333, 0.3669], ["N", 0.6667, 0.6667, 0.3669], ["N", 0.8333, 1.0, 0.3669], ["N", 0.6667, 0.1667, 0.3669], ["N", 0.8333, 0.5, 0.3669], ["N", 0.0, 0.8333, 0.3669], ["N", 1.0, 0.3333, 0.3669], ["H", 0.3333, 1.0, 0.345], ["H", 0.1667, 0.1667, 0.345], ["H", 0.3333, 0.5, 0.345], ["H", 0.5, 0.8333, 0.345], ["H", 0.6667, 0.6667, 0.345], ["H", 0.6667, 0.1667, 0.345], ["H", 0.8333, 0.5, 0.345], ["H", 0.0, 0.8333, 0.345], ["H", 1.0, 0.3333, 0.345], ["Ga", 0.0014, 0.4974, 1.0], ["Ga", 0.1692, 0.8317, 0.0008], ["Ga", 0.0013, 0.0002, 0.0005], ["Ga", 0.1682, 0.3306, 0.0004], ["Ga", 0.3342, 0.662, 0.0002], ["Ga", 0.3352, 0.1641, 0.9991], ["Ga", 0.5019, 0.4987, 0.9993], ["Ga", 0.6683, 0.8307, 0.0005], ["Ga", 0.5002, 0.9945, 0.0001], ["Ga", 0.6667, 0.3316, 0.9992], ["Ga", 0.8352, 0.6656, 0.9994], ["Ga", 0.8335, 0.1658, 0.9997], ["N", 0.168, 0.6637, 0.0139], ["N", 0.3357, 0.9982, 0.0139], ["N", 0.169, 0.1648, 0.0139], ["N", 0.335, 0.497, 0.0139], ["N", 0.5007, 0.8288, 0.014], ["N", 0.5012, 0.332, 0.0133], ["N", 0.6694, 0.6648, 0.0137], ["N", 0.8337, 0.9997, 0.0138], ["N", 0.6665, 0.1646, 0.0133], ["N", 0.8346, 0.4988, 0.0132], ["N", 0.0011, 0.8321, 0.0135], ["N", 0.0004, 0.3309, 0.0137], ["Ga", 0.1669, 0.6662, 0.0559], ["Ga", 0.3339, 0.0002, 0.0558], ["Ga", 0.1673, 0.1666, 0.0558], ["Ga", 0.3338, 0.4997, 0.0558], ["Ga", 0.5, 0.8328, 0.0559], ["Ga", 0.5001, 0.3332, 0.0554], ["Ga", 0.6671, 0.6662, 0.0557], ["Ga", 0.8334, 0.0002, 0.0558], ["Ga", 0.6667, 0.1666, 0.0555], ["Ga", 0.8334, 0.4999, 0.0555], ["Ga", 0.9999, 0.833, 0.0557], ["Ga", 0.0, 0.333, 0.0558], ["N", 0.0, 0.5, 0.0698], ["N", 0.1667, 0.8333, 0.0698], ["N", 0.0, 0.0, 0.0698], ["N", 0.1667, 0.3333, 0.0698], ["N", 0.3333, 0.6667, 0.0698], ["N", 0.3333, 0.1667, 0.0698], ["N", 0.5, 0.5, 0.0698], ["N", 0.6667, 0.8333, 0.0698], ["N", 0.5, 0.0, 0.0698], ["N", 0.6667, 0.3333, 0.0698], ["N", 0.8333, 0.6667, 0.0698], ["N", 0.8333, 0.1667, 0.0698], ["Ga", 0.0, 0.5, 0.1119], ["Ga", 0.1667, 0.8333, 0.1119], ["Ga", 0.0, 0.0, 0.1119], ["Ga", 0.1667, 0.3333, 0.1119], ["Ga", 0.3333, 0.6667, 0.1119], ["Ga", 0.3333, 0.1667, 0.1119], ["Ga", 0.5, 0.5, 0.1119], ["Ga", 0.6667, 0.8333, 0.1119], ["Ga", 0.5, 0.0, 0.1119], ["Ga", 0.6667, 0.3333, 0.1119], ["Ga", 0.8333, 0.6667, 0.1119], ["Ga", 0.8333, 0.1667, 0.1119], ["N", 0.1667, 0.6667, 0.1257], ["N", 0.3333, 1.0, 0.1257], ["N", 0.1667, 0.1667, 0.1257], ["N", 0.3333, 0.5, 0.1257], ["N", 0.5, 0.8333, 0.1257], ["N", 0.5, 0.3333, 0.1257], ["N", 0.6667, 0.6667, 0.1257], ["N", 0.8333, 1.0, 0.1257], ["N", 0.6667, 0.1667, 0.1257], ["N", 0.8333, 0.5, 0.1257], ["N", 0.0, 0.8333, 0.1257], ["N", 1.0, 0.3333, 0.1257], ["Ga", 0.1667, 0.6667, 0.1679], ["Ga", 0.3333, 1.0, 0.1679], ["Ga", 0.1667, 0.1667, 0.1679], ["Ga", 0.3333, 0.5, 0.1679], ["Ga", 0.5, 0.8333, 0.1679], ["Ga", 0.5, 0.3333, 0.1679], ["Ga", 0.6667, 0.6667, 0.1679], ["Ga", 0.8333, 1.0, 0.1679], ["Ga", 0.6667, 0.1667, 0.1679], ["Ga", 0.8333, 0.5, 0.1679], ["Ga", 0.0, 0.8333, 0.1679], ["Ga", 1.0, 0.3333, 0.1679], ["N", 0.0, 0.5, 0.1817], ["N", 0.1667, 0.8333, 0.1817], ["N", 0.0, 0.0, 0.1817], ["N", 0.1667, 0.3333, 0.1817], ["N", 0.3333, 0.6667, 0.1817], ["N", 0.3333, 0.1667, 0.1817], ["N", 0.5, 0.5, 0.1817], ["N", 0.6667, 0.8333, 0.1817], ["N", 0.5, 0.0, 0.1817], ["N", 0.6667, 0.3333, 0.1817], ["N", 0.8333, 0.6667, 0.1817], ["N", 0.8333, 0.1667, 0.1817], ["Ga", 0.0, 0.5, 0.2239], ["Ga", 0.1667, 0.8333, 0.2239], ["Ga", 0.0, 0.0, 0.2239], ["Ga", 0.1667, 0.3333, 0.2239], ["Ga", 0.3333, 0.6667, 0.2239], ["Ga", 0.3333, 0.1667, 0.2239], ["Ga", 0.5, 0.5, 0.2239], ["Ga", 0.6667, 0.8333, 0.2239], ["Ga", 0.5, 0.0, 0.2239], ["Ga", 0.6667, 0.3333, 0.2239], ["Ga", 0.8333, 0.6667, 0.2239], ["Ga", 0.8333, 0.1667, 0.2239], ["N", 0.1667, 0.6667, 0.2377], ["N", 0.3333, 1.0, 0.2377], ["N", 0.1667, 0.1667, 0.2377], ["N", 0.3333, 0.5, 0.2377], ["N", 0.5, 0.8333, 0.2377], ["N", 0.5, 0.3333, 0.2377], ["N", 0.6667, 0.6667, 0.2377], ["N", 0.8333, 1.0, 0.2377], ["N", 0.6667, 0.1667, 0.2377], ["N", 0.8333, 0.5, 0.2377], ["N", 0.0, 0.8333, 0.2377], ["N", 1.0, 0.3333, 0.2377], ["H", 0.3333, 1.0, 0.2596], ["H", 0.1667, 0.1667, 0.2596], ["H", 0.3333, 0.5, 0.2596], ["H", 0.5, 0.8333, 0.2596], ["H", 0.6667, 0.6667, 0.2596], ["H", 0.6667, 0.1667, 0.2596], ["H", 0.8333, 0.5, 0.2596], ["H", 0.0, 0.8333, 0.2596], ["H", 1.0, 0.3333, 0.2596], ["Zn", 0.7979, 0.8125, 0.8271], ["O", 0.5078, 0.9869, 0.7982], ["O", 0.0054, 0.4948, 0.9598], ["O", 0.0059, 0.2127, 0.6952], ["Zn", 0.8001, 0.6629, 0.7169], ["Zn", 0.4791, 0.031, 0.7207], ["O", 0.8465, 0.9718, 0.8558], ["O", 0.6645, 0.1746, 0.8572], ["Sc", 0.6576, 0.1608, 0.6667], ["O", 0.84, 0.6669, 0.9585], ["Sc", 0.1394, 0.7873, 0.7204], ["O", 0.0121, 0.64, 0.91], ["Sc", 0.6636, 0.6575, 0.9339], ["O", 0.0452, 0.8445, 0.8571], ["O", 0.9942, 0.4948, 0.8034], ["O", 0.8145, 0.8406, 0.9093], ["Zn", 0.3034, 0.309, 0.8746], ["O", 0.7325, 0.7266, 0.7478], ["O", 0.9989, 0.0145, 0.6462], ["O", 0.6806, 0.0053, 0.9054], ["Sc", 0.6992, 0.8632, 0.7224], ["Zn", 0.1772, 0.1586, 0.9376], ["Sc", 0.5072, 0.1466, 0.7799], ["Zn", 0.6534, 0.1569, 0.9412], ["Zn", 0.8979, 0.829, 0.7731], ["O", 0.1929, 0.2076, 0.7526], ["Zn", 0.3433, 0.6455, 0.8838], ["O", 0.8217, 0.3274, 0.6923], ["O", 0.6755, 0.3328, 0.9593], ["O", 0.065, 0.8659, 0.7508], ["O", 0.51, 0.5106, 0.9597], ["O", 0.5017, 0.9804, 0.9602], ["O", 0.3318, 0.1381, 0.8028], ["O", 0.1442, 0.3223, 0.804], ["O", 0.6598, 0.8456, 0.6438], ["Zn", 0.8507, 0.5154, 0.6649], ["O", 0.5138, 0.6905, 0.911], ["O", 0.4828, 0.8259, 0.861], ["Sc", 0.6594, 0.8275, 0.8786], ["O", 0.0209, 0.333, 0.7483], ["Zn", 0.1736, 0.3295, 0.7242], ["O", 0.1803, 0.654, 0.7418], ["O", 0.1561, 0.853, 0.6443], ["O", 0.8463, 0.6811, 0.8052], ["O", 0.6437, 0.8055, 0.8035], ["Zn", 0.2099, 0.0171, 0.8377], ["Sc", 0.0101, 0.4929, 0.8802], ["O", 0.3319, 0.6538, 0.96], ["O", 0.9595, 0.6731, 0.6973], ["Zn", 0.4809, 0.8251, 0.6649], ["Zn", 0.6975, 0.5067, 0.8714], ["Zn", 0.4984, 0.8165, 0.9413], ["O", 0.8667, 0.3461, 0.9105], ["O", 0.6504, 0.188, 0.744], ["O", 0.8334, 0.1666, 0.959], ["O", 0.6684, 0.6673, 0.8567], ["O", 0.8587, 0.5005, 0.8538], ["Zn", 0.0054, 0.1571, 0.7708], ["O", 0.3306, 0.322, 0.9154], ["Zn", 0.3213, 0.0024, 0.6658], ["Zn", 0.6632, 0.6862, 0.6626], ["O", 0.5116, 0.5046, 0.6457], ["Sc", 0.0017, 0.9808, 0.8837], ["O", 0.992, 0.4944, 0.6442], ["O", 0.1351, 0.9679, 0.9132], ["O", 0.3574, 0.5305, 0.7447], ["Zn", 0.8251, 0.0007, 0.6654], ["O", 0.1452, 0.1411, 0.8562], ["Zn", 0.3375, 0.4799, 0.9384], ["Sc", 0.0154, 0.3245, 0.9346], ["Sc", 0.8203, 0.3167, 0.8257], ["O", 0.3174, 0.6373, 0.8004], ["Sc", 0.6829, 0.9819, 0.7854], ["O", 0.3524, 0.8537, 0.7007], ["O", 0.8162, 0.8315, 0.6904], ["O", 0.491, 0.4803, 0.7976], ["Sc", 0.0088, 0.6692, 0.8272], ["Zn", 0.4739, 0.5052, 0.7155], ["O", 0.5076, 0.1743, 0.6905], ["Zn", 0.2111, 0.9501, 0.7804], ["Zn", 0.5136, 0.2095, 0.8427], ["O", 0.8171, 0.0336, 0.7488], ["O", 0.3408, 0.6591, 0.6451], ["O", 0.9654, 0.9988, 0.7984], ["O", 0.1658, 0.64, 0.8538], ["Zn", 0.6799, 0.5027, 0.8015], ["O", 0.323, 0.4885, 0.859], ["O", 0.1648, 0.972, 0.6951], ["Zn", 0.155, 0.8227, 0.8878], ["Sc", 0.9864, 0.3316, 0.6642], ["Sc", 0.9877, 0.1494, 0.8302], ["O", 0.697, 0.0293, 0.6952], ["O", 0.5173, 0.6998, 0.6968], ["Zn", 0.1676, 0.1881, 0.666], ["Sc", 0.8452, 0.2006, 0.7243], ["Sc", 0.1761, 0.6659, 0.9371], ["O", 0.3705, 0.0026, 0.8525], ["O", 0.829, 0.1705, 0.6431], ["Sc", 0.9969, 0.8437, 0.6679], ["O", 0.3192, 0.8307, 0.9092], ["O", 0.1696, 0.8242, 0.961], ["Sc", 0.8296, 0.9976, 0.9366], ["Sc", 0.489, 0.6513, 0.7804], ["O", 0.9952, 0.9995, 0.9606], ["O", 0.3349, 0.1547, 0.9596], ["Zn", 0.3379, 0.9963, 0.9388], ["O", 0.6736, 0.8298, 0.9604], ["Zn", 0.1995, 0.0684, 0.731], ["O", 0.6469, 0.3152, 0.8048], ["O", 0.4912, 0.9966, 0.6451], ["Zn", 0.3361, 0.4972, 0.6605], ["O", 0.1659, 0.3275, 0.9606], ["O", 0.5352, 0.826, 0.751], ["O", 0.3533, 0.0414, 0.7489], ["O", 0.1673, 0.5037, 0.9109], ["O", 0.3279, 0.1771, 0.6461], ["Zn", 0.2985, 0.2919, 0.7913], ["Sc", 0.3624, 0.827, 0.8254], ["O", 0.1555, 0.3389, 0.643], ["Zn", 0.1895, 0.4846, 0.8314], ["O", 0.6713, 0.3397, 0.6451], ["Sc", 0.1292, 0.5063, 0.7738], ["Zn", 0.6561, 0.3251, 0.7167], ["O", 0.1886, 0.8212, 0.8091], ["Sc", 0.3742, 0.7096, 0.7255], ["Zn", 0.0099, 0.8395, 0.9434], ["O", 0.9905, 0.1464, 0.9118], ["O", 0.9678, 0.3089, 0.8549], ["Zn", 0.5014, 0.333, 0.6649], ["Zn", 0.8126, 0.1819, 0.8831], ["Zn", 0.4918, 0.5229, 0.84], ["Sc", 0.8355, 0.4917, 0.9348], ["O", 0.5007, 0.3619, 0.858], ["O", 0.3093, 0.366, 0.6921], ["O", 0.6304, 0.4775, 0.7056], ["O", 0.6774, 0.4993, 0.9131], ["O", 0.5037, 0.1412, 0.914], ["O", 0.8318, 0.159, 0.8053], ["Sc", 0.5033, 0.0087, 0.8833], ["O", 0.8303, 0.6702, 0.6449], ["Zn", 0.4955, 0.31, 0.9296]]}, "definitions": "The barrier for holes is the channel's valence edge less the insulator's, and that for electrons is the insulator's conduction edge less the channel's. By our own rule, the glass's valence edge passes over one filled level for every 20 anions, which in oxides usually puts it 0.2 to 0.7 eV under the highest, and with nitrogen can put it further. Its conduction edge passes over up to as many empty levels that are spread over fewer than ten atoms.", "run_times": ["r²SCAN and HSE06 on the channel's crystal (4 atoms): 11 s on 16 vCPUs (Intel Xeon).", "melt, quench and vibrations of the glass with PET-MAD, 6 runs (121 atoms): 1,532 to 2,779 s each on 4 vCPUs (AMD EPYC, Intel Xeon).", "r²SCAN relaxation of the glass in the DFT code, 6 runs (121 atoms): 198 to 556 s each on 16 vCPUs (AMD EPYC, Intel Xeon).", "levels of the glass in the DFT code, once with HSE06 and twice with dielectric-dependent PBE0, 6 runs (121 atoms): 420 to 1,261 s each on 16 vCPUs (AMD EPYC, Intel Xeon).", "melt and quench of the insulator on the channel with PET-MAD, 10 runs (309 atoms): 1,055 to 1,613 s each on 16 vCPUs (AMD EPYC, Intel Xeon).", "r²SCAN relaxation of the stack in the DFT code, 10 runs (399 atoms): 296 to 3,161 s each on 16 vCPUs (AMD EPYC, Intel Xeon)."]}